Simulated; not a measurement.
{"formula": "Cu3Au4Al", "space_group": "I4/mmm", "property": "orbital make-up of the electronic states", "method": {"name": "r²SCAN, with Löwdin's projections of the states", "program": "our DFT code", "known_error": "In our tests on 61 crystals, our DFT code and VASP agreed within 0.05 eV on a centre and 1 point on a share nine times in ten, but another choice of orbitals often changes a share by 10 to 60% of itself, and typically moves a centre by 0.1 eV, or by 0.3 for an early metal's d and 0.7 for a metal's p."}, "notes": ["Our DFT code projects the states on free atoms' orbitals, made orthogonal by Löwdin's method, and our own script averages over energy, so counts and shares are approximate.", "A shell's centre is the mean energy of the middle 80% of its filled states, over all its element's atoms, and its marks are the means around their 10% and 90% points. Its count includes its share of the bonds, so a formally empty shell has one too.", "Energies are from the Fermi level, and states are counted down to −12 eV, or −17 for Al 3p. A shell may have gaps between its marks, so its centre is a mean and needn't be a level. Weight in a distant band can pull a mark far out, and the centre too.", "Densities of states are of both spins, and are converged to about 5%, except beside narrow peaks and in dips. Those at the Fermi level are averaged over about 0.1 eV, so beside a steep edge they take in its tail.", "These states are calculated without spin–orbit coupling, which would split Au 5d."], "caution": "Some of these results are doubtful; see the notes after them.", "structure": {"cell": {"a": 4.245, "c": 13.149}, "sites": [["Cu", "2a", 0, 0, 0], ["Cu", "4e", 0, 0, 0.2491], ["Au", "8g", 0, 0.5, 0.1249], ["Al", "2b", 0, 0, 0.5]], "relaxed_in": "r²SCAN", "starting_structure": "a calculated one from the Alexandria database"}, "values": {"filled_shells": {"Cu 3d": {"electrons_per_atom": 9.8, "centre_eV": -2.63, "lower_mark_eV": -4.6, "upper_mark_eV": -1.9}, "Au 5d": {"electrons_per_atom": 9.7, "centre_eV": -5.15, "lower_mark_eV": -6.7, "upper_mark_eV": -2.8}, "Al 3p": {"electrons_per_atom": 2.6, "centre_eV": -4.56, "lower_mark_eV": -8.0, "upper_mark_eV": -0.6}}, "states_at_the_fermi_level_per_eV_per_atom": 0.28, "mean_states_per_eV_per_atom_in_ranges_from_the_fermi_level": {"−1.5 to 0 eV": 0.33, "−0.3 to 0 eV": 0.29, "0 to 0.3 eV": 0.28, "0 to 1.5 eV": 0.25}, "shares_at_the_fermi_level_percent": {"Al 3p": 18, "Au 5d": 15, "Cu 3d": 14, "the rest": 53}, "states_at_the_fermi_level_per_eV_per_atom_of_its_element": {"Cu 3d": 0.11, "Au 5d": 0.084, "Al 3p": 0.4}}, "ground_state": {"method": "r²SCAN", "program": "our DFT code", "energy_above_hull_meV_per_atom": 0, "magnetic_order": "none"}, "notes_on_the_results": {"notes": ["Within 1.5 eV of the Fermi level the density of states, per eV and atom and averaged over about 0.1 eV, is highest (0.41) at −1.25 eV. Within 1.5 eV of the Fermi level it is lowest (0.21) at the upper end of that range.", "The rest of the states lies in shells that aren't named, such as most elements' outer s, or in no orbital, as between the atoms. At the Fermi level it is so large that the named shells are a poor description. Most metals' empty p shells aren't projected on, so their neighbours' counts and shares take in part of that weight."]}, "run_times": {"this_property": ["Our DFT code, r²SCAN single point with density of states (8 atoms, 9×9×9 k-mesh, 16×16×16 k-mesh for the density of states): 19 s on 16 vCPUs (AMD EPYC)."]}}